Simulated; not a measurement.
{"formula": "Bi2Se3", "space_group": "Pnma", "property": "point defect", "of": {"defect": "Sn on Bi's site", "site": ["Bi", "4c", 0.0147, 0.25, 0.171]}, "method": {"name": "HSE06 supercell at one k-point, with the atoms held where r²SCAN+rVV10 left them after a search in PBEsol, and corrected for its size", "program": "VASP 6.6.1, with our DFT code for the band gap and the permittivities, and pydefect 0.10.1 for the correction", "known_error": "Twenty donors' levels were 0.13 eV from measured ones on average, but the eight deeper than 0.1 eV were 0.3 off and the worst 1.2."}, "notes": ["Only the nearest neighbours are listed, so longer bonds may be left out.", "The remaining notes are on the crystal's structure and ground state.", "A real form can lie above another if it is made at high pressure or temperature. DFT can also misrank two forms, as r²SCAN puts rutile above anatase, and hcp Co above bcc.", "Without spin–orbit coupling, the gap in r²SCAN+rVV10 of a compound of Pb, Bi or Po can be far wider than the real one, as it is in PbTe and Bi₂Te₃.", "With spin–orbit coupling a gap in r²SCAN+rVV10 is usually too narrow, so it needn't be nearer the real one than the gap without."], "caution": "The crystal's structure or ground state is in some doubt; see the notes after the results.", "structure": {"cell": {"a": 11.963, "b": 4.121, "c": 11.541}, "sites": [["Bi", "4c", 0.0147, 0.25, 0.171], ["Bi", "4c", 0.3449, 0.25, 0.9614], ["Se", "4c", 0.0534, 0.25, 0.633], ["Se", "4c", 0.2161, 0.25, 0.3027], ["Se", "4c", 0.3745, 0.25, 0.5531]], "relaxed_in": "r²SCAN+rVV10", "starting_structure": "a measured one from the Crystallography Open Database"}, "values": {"host_band_gap_eV": 1.53, "stable_charges": [1, -1], "further_charges_may_be_stable": true, "transition_levels": [{"charges": "+1/-1", "above_valence_band_eV": 0.6, "below_conduction_band_eV": 0.93}]}, "ground_state": {"method": "r²SCAN+rVV10", "program": "our DFT code", "energy_above_hull_meV_per_atom": 11, "magnetic_order": "none"}, "notes_on_the_results": {"notes": ["Charges from +1 to −1 were calculated, in a supercell of 60 atoms whose images lie 11.5 Å apart. There, at one mean-value k-point, away from Γ, VASP relaxed eight defect structures with PBEsol, and then, with r²SCAN+rVV10, the best at each charge that the defect held. A relaxation stops, often at its first step in the second functional, once it is predicted to gain under 4 meV more in the first or 8 meV in the second, and that gain is counted. One that runs out of steps may have up to 50 meV left. The size correction (after Kumagai and Oba) uses a static permittivity of 19 to 109 by axis. Of two sites it is on the one that is lowest at a charge of −1, by 0.01 eV in PBEsol. Its other charges were started only there, and on another site its levels may differ.", "VASP then ran HSE06 on three of the defect's structures and on the perfect cell, with the atoms held. Those are the states that were stable in r²SCAN or might become so, and the hybrid hasn't tested any other charge. The valence-band top is the perfect cell's highest level, moved by r²SCAN's step from its k-point to the true top, and the gap of 1.5 eV is HSE06's by our DFT code. These values leave out spin–orbit coupling, which narrows the ground state's gap by 0.48 eV.", "As the Fermi level rises through the gap, the defect's charge goes from +1 to −1. (+1/−1) lies 0.60 eV above the valence-band top and 0.93 eV below the conduction-band bottom. It takes more than one electron at once, but there the charge 0 lies 0.03 eV higher, so near that a negative U isn't shown.", "Counting from the valence-band top, the study from r²SCAN+rVV10's energies, in the same gap, has (+1/−1) at 0.61 eV.", "At a charge of −1, it has 6 Se at 2.83 to 3.23 Å, where Bi had 6 Se at 2.80 to 3.17 Å. At a charge of +1, it has 6 Se at 2.68 to 2.98 Å, where Bi had 6 Se at 2.80 to 3.17 Å, and lies 0.3 Å off the site.", "The remaining notes are on the crystal's structure and ground state.", "The crystal lies 11 meV per atom above another structure of this formula, a measured one (COD 9011965) in space group R-3m.", "The ground state's band edges weren't searched for again with spin–orbit coupling, so its gap with that may be too wide."]}, "run_times": {"this_property": ["Our DFT code, r²SCAN single point (20 atoms, 20 k-points): 21 s on 4 vCPUs (AMD EPYC).", "Our DFT code, r²SCAN single point (20 atoms, 84 k-points): 16 s on 16 vCPUs (AMD EPYC).", "Our DFT code, r²SCAN single point with band energies, 4 runs (20 atoms, 20 k-points): from 13 s (bands at 22 k-points) to 20 s (bands at 55 k-points) on 16 vCPUs (AMD EPYC), summing to 68 s.", "Our DFT code, r²SCAN single point with band energies (20 atoms, 32 k-points, bands at 4 k-points): 22 s on 4 vCPUs (AMD EPYC).", "Our DFT code, HSE06 single point with band energies (20 atoms, 32 k-points, bands at 5 k-points): 4.8 min on 32 vCPUs (AMD EPYC).", "Our DFT code, r²SCAN DFPT Γ-point phonons, permittivity and Born charges with their ground state (20 atoms, 40 k-points, further k-points of its own for the field's response): 4.8 min on 16 vCPUs (AMD EPYC).", "pydefect, finite-size charge corrections, 9 runs: 2 to 3 s each on 4 vCPUs, summing to 19 s.", "Its runs, timed or not, include those on the perfect crystal, and the semilocal search for the defect's structures."]}}